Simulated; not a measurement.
{"formula": "Cu2BeSiS4", "space_group": "I-42m", "property": "shifts of the vibrations at Γ with pressure", "method": {"name": "harmonic modes at Γ, from force constants by perturbation theory in r²SCAN, in cells with 2% less and more volume, with the shape and atoms relaxed", "program": "The DFT code, with our own scripts for the modes and their slopes", "known_error": "In our tests on 14 insulators without moments, half of 62 measured slopes, all under 10 cm⁻¹ per GPa, were met within 0.4, and nine in ten within 1.1."}, "notes": ["A Grüneisen parameter is −d ln ν/d ln V, and a slope is that times the frequency over the bulk modulus, both at zero pressure and 0 K.", "In our tests, two codes' Grüneisen parameters differed by up to 0.15 for lines above 170 cm⁻¹, and mostly by up to 0.4 for those from 90 to 150, and none under 90 was compared. For a line near 90 cm⁻¹ that pressure softens fast, they were −5.9 and −4.4.", "Polar modes are taken at their transverse frequencies.", "The remaining notes are on the crystal's structure and ground state.", "r²SCAN puts Cu's and Ag's filled d levels too high, so such a compound's gap is typically 0.6 to 1.1 eV too narrow, and can close."], "caution": "The crystal's structure or ground state is in some doubt; see the notes after the results.", "values": {"highest_mode_slope_cm-1_per_GPa": 6.7, "highest_mode_gruneisen_parameter": 1.11, "least_gruneisen_parameter_of_modes_from_50_cm-1": 0.19, "modes": [{"frequency_cm-1": 110, "symmetry": "B1", "allowed_in": "Raman", "gruneisen_parameter": 1.3, "slope_cm-1_per_GPa": 1.5, "kinetic_energy_and_motion": "Cu 89%"}, {"frequency_cm-1": 115, "symmetry": "E", "allowed_in": "Raman and infrared", "gruneisen_parameter": 1.3, "slope_cm-1_per_GPa": 1.6, "kinetic_energy_and_motion": "Cu 90%"}, {"frequency_cm-1": 125, "symmetry": "E", "allowed_in": "Raman and infrared", "gruneisen_parameter": 0.5, "slope_cm-1_per_GPa": 0.6, "kinetic_energy_and_motion": "Cu 43%, S 34%, Si 17%"}, {"frequency_cm-1": 210, "symmetry": "B2", "allowed_in": "Raman and infrared", "gruneisen_parameter": 2.13, "slope_cm-1_per_GPa": 4.8, "kinetic_energy_and_motion": "Cu 51%, S 32%, Si 17%"}, {"frequency_cm-1": 235, "symmetry": "B2", "allowed_in": "Raman and infrared", "gruneisen_parameter": 0.19, "slope_cm-1_per_GPa": 0.5, "kinetic_energy_and_motion": "S 60%, Be 18%, Si 17%"}, {"frequency_cm-1": 277, "symmetry": "E", "allowed_in": "Raman and infrared", "gruneisen_parameter": 1.71, "slope_cm-1_per_GPa": 5.0, "kinetic_energy_and_motion": "S 84%"}, {"frequency_cm-1": 288, "symmetry": "E", "allowed_in": "Raman and infrared", "gruneisen_parameter": 1.13, "slope_cm-1_per_GPa": 3.5, "kinetic_energy_and_motion": "S 78%"}, {"frequency_cm-1": 311, "symmetry": "A2", "allowed_in": "neither Raman nor infrared", "gruneisen_parameter": 1.48, "slope_cm-1_per_GPa": 4.9, "kinetic_energy_and_motion": "S 100%"}, {"frequency_cm-1": 329, "symmetry": "A1", "allowed_in": "Raman", "gruneisen_parameter": 1.29, "slope_cm-1_per_GPa": 4.5, "kinetic_energy_and_motion": "S 100%"}, {"frequency_cm-1": 359, "symmetry": "B1", "allowed_in": "Raman", "gruneisen_parameter": 1.51, "slope_cm-1_per_GPa": 5.8, "kinetic_energy_and_motion": "S 89%"}, {"frequency_cm-1": 378, "symmetry": "A1", "allowed_in": "Raman", "gruneisen_parameter": 1.17, "slope_cm-1_per_GPa": 4.7, "kinetic_energy_and_motion": "S 100%"}, {"frequency_cm-1": 445, "symmetry": "E", "allowed_in": "Raman and infrared", "gruneisen_parameter": 2.23, "slope_cm-1_per_GPa": 10.5, "kinetic_energy_and_motion": "Be 59%, S 29%; stretches Be–S"}, {"frequency_cm-1": 445, "symmetry": "B2", "allowed_in": "Raman and infrared", "gruneisen_parameter": 1.96, "slope_cm-1_per_GPa": 9.3, "kinetic_energy_and_motion": "S 45%, Si 30%, Be 24%; stretches Si–S and Be–S"}, {"frequency_cm-1": 488, "symmetry": "E", "allowed_in": "Raman and infrared", "gruneisen_parameter": 1.3, "slope_cm-1_per_GPa": 6.8, "kinetic_energy_and_motion": "Si 50%, Be 28%, S 22%; stretches Si–S"}, {"frequency_cm-1": 570, "symmetry": "B2", "allowed_in": "Raman and infrared", "gruneisen_parameter": 1.11, "slope_cm-1_per_GPa": 6.7, "kinetic_energy_and_motion": "Be 54%, Si 27%, S 19%; stretches Be–S"}], "bulk_modulus_GPa": 94, "percent_change_of_axes_for_1_percent_of_volume": {"a": 0.34, "c": 0.32}}, "structure": {"cell": {"a": 5.005, "c": 10.596}, "sites": [["Cu", "4d", 0, 0.5, 0.25], ["Be", "2a", 0, 0, 0], ["Si", "2b", 0, 0, 0.5], ["S", "8i", 0.2493, 0.2493, 0.1158]], "relaxed_in": "r²SCAN", "starting_structure": "a calculated one, made by putting other elements into a structure from the Materials Project or the Crystallography Open Database and relaxing it with the learned potential PET-OMat"}, "ground_state": {"method": "r²SCAN", "program": "dft", "energy_above_hull_meV_per_atom": 35, "magnetic_order": "none"}, "notes_on_the_results": {"notes": ["A separate calculation of its harmonic spectrum, by frozen waves, found no imaginary mode at its own wavevectors.", "The remaining notes are on the crystal's structure and ground state.", "The crystal lies 35 meV per atom above another structure of this formula, one from our own calculations in space group I-4."]}, "run_times": {"this_property": ["r²SCAN relaxation in a fixed cell, 5 runs (8 atoms, 288 k-points): from 11 s (1 step) to 24 s (3 steps) on 4 vCPUs (AMD EPYC), summing to 82 s.", "r²SCAN DFPT Γ-point phonons with their ground state, 3 runs (8 atoms, 128 k-points): 12 to 16 s each on 16 vCPUs (AMD EPYC), summing to 44 s.", "Together these used 17 vCPU-minutes."]}}